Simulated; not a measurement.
{"formula": "Tl2SnS3", "space_group": "C2/m", "property": "the gap in a hybrid made for molecules, with unscreened exchange at long range", "method": {"name": "a long-range corrected hybrid, starting from the crystal as relaxed in r²SCAN+rVV10", "program": "dft", "settings": {"hybrid": "CAM-B3LYP"}, "run_in": "CAM-B3LYP", "as_run": ["The DFT code calculated the crystal as relaxed in r²SCAN+rVV10, with no atom moved, in CAM-B3LYP, which has 19% exact exchange at short range and 65% at long range, with parameters fitted to molecules."], "in_general": "CAM-B3LYP (Yanai et al., 2004) and LC-ωPBE (Vydrov and Scuseria, 2006) lack a crystal's screening. Spin–orbit coupling and zero-point motion are left out. Allowing for those, in our tests CAM-B3LYP's gaps were 1 to 3 eV too wide in semiconductors and main-group oxides, and LC-ωPBE's 4 to 5, reaching 5 and 7 with partly filled d shells. CAM-B3LYP was within about 1 eV in alkali halides and alkaline-earth fluorides. The DFT code gives the levels and the moments. Our own scripts find the band edges, taking levels between the k-mesh's points from a like hybrid of shorter range.", "caveats": ["Spin–orbit coupling, which is left out, may narrow this gap. In our tests on 202 insulators with thallium, pooled over methods from PBE and r²SCAN to hybrids and G₀W₀, it took 0.15 eV off the gap in the median, and up to 1.0."]}, "notes": ["The DFT code calculated the crystal as relaxed in r²SCAN+rVV10, with no atom moved, in CAM-B3LYP, which has 19% exact exchange at short range and 65% at long range, with parameters fitted to molecules."], "structure": {"cell": {"a": 22.97, "b": 3.851, "c": 7.376, "beta": 93.69}, "sites": [["Tl", "4i", 0.0076, 0, 0.2535], ["Tl", "4i", 0.1614, 0, 0.7854], ["Sn", "4i", 0.3496, 0, 0.7224], ["S", "4i", 0.2172, 0, 0.2815], ["S", "4i", 0.4099, 0, 0.4742], ["S", "4i", 0.4139, 0, 0.9874]], "relaxed_in": "r²SCAN+rVV10", "starting_structure": "a measured one from the Crystallography Open Database"}, "values": {"band_gap_by_CAM-B3LYP_in_eV": 3.87}, "notes_on_the_results": {"notes": ["Band gap (CAM-B3LYP): 3.87 eV, indirect, from Γ to the zone-boundary point k = (0.5, 0.5, 0). The least direct gap is 3.97 eV, at Γ. Spin–orbit coupling, which is left out, may narrow this gap. In our tests on 202 insulators with thallium, pooled over methods from PBE and r²SCAN to hybrids and G₀W₀, it took 0.15 eV off the gap in the median, and up to 1.0. r²SCAN+rVV10's own gap is 1.07 eV, and its least direct gap is 1.11 eV. Here k is in the reciprocal axes of the conventional cell."]}, "run_times": {"this_calculation": ["CAM-B3LYP single point (12 atoms, 64 k-points): 2.1 min on 16 vCPUs (AMD EPYC).", "The DFT code, double-range-separated hybrid single point with band energies (12 atoms, 64 k-points, bands at 4 k-points): 6.1 min on 16 vCPUs (Intel Xeon).", "Together these used 2.2 vCPU-hours."]}}